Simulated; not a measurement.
{"material": "HfO2 with Al on 6.25% of the cation sites and compensating vacancies on 1.56% of the O sites, as a (001) film at +2% biaxial strain", "series": ["Fluorite oxides with 2 Al on cation sites and 1 anion vacancy, in a cell of 32 formula units, as a (001) film at +2% strain: the host changes", "HfO2 with 2 Al on cation sites and 1 anion vacancy, in a cell of 32 formula units, as a (001) film: the strain changes", "HfO2 with 2 X on cation sites and 1 anion vacancy, in a cell of 32 formula units, as a (001) film at +2% strain: the element X changes", "HfO2 with 2n Al on cation sites and n anion vacancies, in a cell of 32 formula units, as a (001) film at +2% strain: the number n changes"], "method": "Plane-wave PAW DFT in our DFT code, with static nuclei, in a neutral periodic cell of 32 formula units, Hf30Al2O63. Structures were searched with the learned potential PET-MAD, which also proposed the steps, and relaxed on r²SCAN+rVV10's forces at the k-point (¼, ¼, ¼). Values in r²SCAN, PBEsol and LDA are each relaxed again in that functional, on its own lattice, and HSE06's are single points on the r²SCAN+rVV10 structures. Energies, gaps and charges are taken on four k-points that include Γ, after a search for lower electronic states, which also tries spin in the main method, and in the others if the gap is narrow. A gap is between the last filled and the first empty level there, a defect's included. The smooth cutoff is centred at 570 eV, or 510 eV in HSE06. The film is a bulk cell with no surfaces, whose plane is held at this strain from the same composition's stress-free polar phase (positive is tensile). It can stretch and shear out of that plane. The polar phase's long axis is a, its polar and spacer layers alternate along b, and its polar axis is c. Space groups are those of the pure oxides. The starting state was tested for a plateau by relaxing its atoms further, towards 0.001 eV/Å, and then its cell if they moved, and any fall of over 0.5 meV per formula unit was kept. The reversed states and any minimum on a route weren't tested so. The cations are in one fixed quasi-random arrangement. Coordinations are Hoppe's effective ones, with their weighted bond lengths. The dopants' and vacancies' sites aren't searched again in the reversed state, so it can differ in energy. Uniform reversal is a climbing elastic band on which the rows of anions along c are held in step, as is the ions' net shift along a and b. The atoms are otherwise free. A barrier is its top over the starting state. That top wasn't tested for a second unstable direction, so a lower way may lie beside it. The polarisation is half the charge that a reversal moves along c, by Berry phases. Those phases, and the images' and the reversed state's energies, are at (¼, ¼, ¼). The steepest slope is the field along c at which the band's own path would run downhill throughout. Nothing is relaxed in a field, so it only estimates the intrinsic coercive field. Real films switch by nuclei and moving walls, at lower fields. The free path holds no atoms, and its barrier depends on the cell's size. It was searched with PET-MAD, on which its way between the saddles rests. The other methods have only the saddle that is highest in the main one.", "known_errors": ["The checks against measurements give mean differences, for r²SCAN+rVV10 unless another method is named. Our marks were set beforehand. A value's is in brackets, and changes between compositions or stresses have to be within 50% of their size, with 80% going the right way.", "The polarisation by the tetragonal route, against spontaneous ones inferred from Y-doped HfO2 films: 12% off on 3 values (mark 20%). This met our marks.", "That polarisation, against √3 times the remanent one of (111) HfO2 films with Ce, Y or Zr: 2.1 times as large on 5 values (mark 20%); the changes are 46% off; 2 of 2 go the right way. This missed our marks. A remanent value counts only the part of a film that is polar and switches.", "The steepest slope of a uniform reversal's energy against its polarisation, on the route where it's least, against the coercive fields along c of (111) HfO2 films with Ce, Y or Zr: 7.7 times as large on 5 values (mark 50%). This missed our marks. Films switch by nuclei and moving walls.", "Barriers have no measured values. Other dopants weren't checked, nor the effects of vacancies or strain.", "VASP's r²SCAN+rVV10 differs by 4% on 22 barriers (of 74 meV per formula unit on average).", "In undoped crystals, on 24 barriers (of 106 meV per formula unit on average), the differences from the RPA are 5% for r²SCAN+rVV10, 7% for r²SCAN, 5% for PBEsol, 9% for LDA and 12% for HSE06.", "The free path is searched twice, the second time harder, and the lower sound one is kept. ", "Our DFT code warns that the Berry phases' mesh is coarse, but 2×2×4 k-points changed 15 polarisations by 0.3% at most.", "Another quasi-random arrangement of the dopants changed 48 uniform barriers by 11% on average, and 37 meV per formula unit at most."], "doubts": ["Some of these results are doubtful; see the notes after them."], "starting_state": {"r²SCAN+rVV10": {"a_b_c_A": [5.327, 5.098, 4.979], "angles_deg": [90.4, 90.0, 90.0], "volume_per_cation_site_A3": 33.81, "by_element": {"Al": {"coordination": 4.8, "bond_A": 1.894, "bader_charge_e": 2.59}, "Hf": {"coordination": 6.4, "bond_A": 2.13, "bader_charge_e": 2.73}, "O": {"coordination": 3.2, "bond_A": 2.113, "bader_charge_e": -1.38}}, "mean_anion_shifts_from_fluorite_A": {"tetragonal_along_a": 0.384, "polar_along_c": 0.216, "antipolar_along_c": 0.248}, "mean_stress_in_the_plane_GPa": 7.7}, "gap_eV": {"r²SCAN+rVV10": 4.15, "HSE06": 5.29}}, "uniform_reversal": {"by the tetragonal structure": {"motion": "The threefold oxygens go back through their fluorite sites, and the same layers end polar.", "barrier_meV_per_formula_unit": {"r²SCAN+rVV10": 34.7, "PBEsol": 30.6, "LDA": 40.4}, "polarisation_uC_per_cm2": {"r²SCAN+rVV10": 36.0, "PBEsol": 37.1, "LDA": 41.4}, "reversed_state's_energy_meV_per_formula_unit": {"r²SCAN+rVV10": 32.6, "PBEsol": 29.1, "LDA": 33.0}, "no_field": "In r²SCAN+rVV10, PBEsol and LDA the band takes another way, or is too irregular for one.", "r²SCAN+rVV10": {"tetragonal_minimum": "none, so the band may pass by other structures", "note": "A structure on the way lies below both polar states, so they're only metastable against it.", "anions'_mean_travel_against_the_cations_A": 0.416, "effective_charge_of_an_anion_over_that_travel_e": -1.86, "images": {"charge_switched_uC_per_cm2": [0.0, 5.2, 12.7, 20.9, 29.2, 35.3, 39.3, 38.8, 37.8, 37.0, 36.4, 36.6, 37.0, 37.4, 37.3, 40.7, 45.2, 51.8, 58.9, 65.1, 72.1], "energy_meV_per_formula_unit": [0.0, 4.5, 12.1, 10.5, -11.2, -44.9, -33.4, 1.8, 21.2, 24.5, 23.1, 16.8, 4.8, -12.6, -30.4, -26.6, -6.1, 17.4, 31.8, 35.0, 32.6], "largest_force_left_eV_per_A": 0.06}}, "top": {"r²SCAN+rVV10": {"a_b_c_A": [5.327, 5.098, 5.014], "angles_deg": [89.7, 87.6, 90.0], "volume_per_cation_site_A3": 34.01, "by_element": {"Al": {"coordination": 5.3, "bond_A": 1.933, "bader_charge_e": 2.6}, "Hf": {"coordination": 6.1, "bond_A": 2.111, "bader_charge_e": 2.73}, "O": {"coordination": 3.1, "bond_A": 2.1, "bader_charge_e": -1.38}}, "mean_anion_shifts_from_fluorite_A": {"tetragonal_along_a": 0.396, "polar_along_c": -0.16, "antipolar_along_c": -0.238}, "mean_stress_in_the_plane_GPa": 5.1}, "gap_eV": {"r²SCAN+rVV10": 4.07, "HSE06": 5.21}}}, "with the layers changing roles": {"motion": "The spacer layers turn polar as the polar ones turn into spacers. Halfway is the Pbcn structure, or the tetragonal one where the antipolar shift vanishes.", "no_band_to_a_reversed_state": "In r²SCAN+rVV10 the reversed state distorted past our own limits for counting it as that phase, or changed its variant. It ended 0.30 Å rms from the pure polar phase, with 5 atoms over 0.7 Å from its sites, and 38% of the way to the monoclinic phase."}, "across the cation planes": {"motion": "The threefold oxygens go on through a plane of cations, by the Pbcm structure. That moves charge the opposite way to the other two routes.", "barrier_meV_per_formula_unit": {"r²SCAN+rVV10": 180.2, "PBEsol": 175.8, "LDA": 161.5, "HSE06": 213.5}, "polarisation_uC_per_cm2": {"r²SCAN+rVV10": 75.8, "PBEsol": 74.9, "LDA": 72.9}, "steepest_slope_as_a_field_there_and_back_MV_per_cm": {"r²SCAN+rVV10": [20.2, 16.9], "PBEsol": [19.9, 16.9], "LDA": [19.7, 16.5]}, "reversed_state's_energy_meV_per_formula_unit": {"r²SCAN+rVV10": 12.3, "PBEsol": 11.1, "LDA": 11.8}, "r²SCAN+rVV10": {"anions'_mean_travel_against_the_cations_A": 0.785, "effective_charge_of_an_anion_over_that_travel_e": -2.07, "images": {"charge_switched_uC_per_cm2": [0.0, 8.2, 19.3, 34.7, 54.1, 77.4, 97.7, 116.6, 132.3, 144.1, 151.7], "energy_meV_per_formula_unit": [0.0, 10.7, 50.8, 110.7, 158.1, 180.2, 161.3, 114.2, 59.6, 23.1, 12.3], "largest_force_left_eV_per_A": 0.05}}, "top": {"r²SCAN+rVV10": {"a_b_c_A": [5.327, 5.098, 4.832], "volume_per_cation_site_A3": 32.81, "by_element": {"Al": {"coordination": 5.2, "bond_A": 1.945, "bader_charge_e": 2.59}, "Hf": {"coordination": 6.5, "bond_A": 2.147, "bader_charge_e": 2.72}, "O": {"coordination": 3.2, "bond_A": 2.122, "bader_charge_e": -1.38}}, "mean_anion_shifts_from_fluorite_A": {"tetragonal_along_a": 0.366, "polar_along_c": 0.599, "antipolar_along_c": 0.598}, "mean_stress_in_the_plane_GPa": 11.2}, "gap_eV": {"r²SCAN+rVV10": 3.87, "HSE06": 5.02}}}}, "easiest_uniform_route": {"r²SCAN+rVV10": "by the tetragonal structure", "PBEsol": "by the tetragonal structure", "LDA": "by the tetragonal structure"}, "lowest_free_path_found": {"search": "PET-MAD relaxed 8 paths, towards 2 reversed states. The one that was kept, by its r²SCAN+rVV10 top, began as the route by the tetragonal structure, taken as a moving front. It has 1 high summit in PET-MAD, of which r²SCAN+rVV10 refined 1.", "barrier_meV_per_formula_unit": {"r²SCAN+rVV10": 32.9, "PBEsol": 29.3, "LDA": 36.8}, "note": "Its rows of oxygen are in step at its top, as at a saddle of uniform reversal, though a single atom can lead the motion there.", "PET-MAD": {"deepest_well_on_the_way_under_both_polar_states_meV_per_formula_unit": 76}, "r²SCAN+rVV10": {"barrier_eV_per_cell": 1.05, "rows_of_oxygen_at_the_top": {"under a fifth of the way": 0, "on their way": 0, "over four fifths of the way": 8}}, "top": {"r²SCAN+rVV10": {"a_b_c_A": [5.327, 5.098, 5.004], "angles_deg": [89.7, 88.5, 90.0], "volume_per_cation_site_A3": 33.97, "by_element": {"Al": {"coordination": 5.2, "bond_A": 1.933, "bader_charge_e": 2.6}, "Hf": {"coordination": 6.2, "bond_A": 2.116, "bader_charge_e": 2.73}, "O": {"coordination": 3.1, "bond_A": 2.104, "bader_charge_e": -1.38}}, "mean_anion_shifts_from_fluorite_A": {"tetragonal_along_a": 0.397, "polar_along_c": -0.182, "antipolar_along_c": -0.248}, "mean_stress_in_the_plane_GPa": 5.7}, "gap_eV": {"r²SCAN+rVV10": 4.02, "HSE06": 5.16}}}, "changes": {"from": "HfO2 with Al on 6.25% of the cation sites and compensating vacancies on 1.56% of the O sites, as a (001) film at 0% biaxial strain", "the barrier to uniform reversal by the tetragonal structure, in meV per formula unit": {"r²SCAN+rVV10": -24.8, "LDA": -20.4, "methods_agree_on_the_sign": "yes among these, but the polar phase isn't kept in r²SCAN, and there is no value in PBEsol", "note": "The other case's record lists a doubt on this."}, "the barrier to uniform reversal across the cation planes, in meV per formula unit": {"r²SCAN+rVV10": 21.1, "PBEsol": 18.2, "LDA": 10.0, "HSE06": 27.1, "methods_agree_on_the_sign": "yes among these, but the polar phase isn't kept in r²SCAN"}, "the barrier on the lowest free path found, in meV per formula unit": {"r²SCAN+rVV10": -3.0, "PBEsol": -1.1, "LDA": -3.0, "methods_agree_on_the_sign": "too close to tell among these, but the polar phase isn't kept in r²SCAN", "note": "The two paths lead to different reversed states, by different routes, which the methods can rank differently. The two paths differ in kind, as only one has its rows in step at its top."}, "the polarisation that reverses by the tetragonal structure, in μC/cm²": {"r²SCAN+rVV10": -9.0, "PBEsol": -8.7, "LDA": -7.3, "methods_agree_on_the_sign": "yes among these, but the polar phase isn't kept in r²SCAN"}, "the polarisation that reverses across the cation planes, in μC/cm²": {"r²SCAN+rVV10": 3.4, "PBEsol": 3.5, "LDA": 2.3, "methods_agree_on_the_sign": "yes among these, but the polar phase isn't kept in r²SCAN"}}, "r²SCAN+rVV10_structure_at_the_top_by_the_tetragonal_structure": {"cell_A": [[10.654, 0.0, 0.0], [0.0, 10.196, 0.0], [0.421, 0.047, 10.019]], "fractional_positions": {"Al": "0.9811 0.9794 0.0201; 0.2826 0.4996 0.2769", "Hf": "0.9916 0.0019 0.5267; 0.0180 0.2355 0.2669; 0.0159 0.2310 0.7850; 0.9794 0.4986 0.0193; 0.9823 0.4933 0.5105; 0.0111 0.7437 0.2763; 0.9995 0.7309 0.7723; 0.2722 0.0133 0.2814; 0.2673 0.0234 0.7686; 0.2413 0.2593 0.0237; 0.2282 0.2642 0.5136; 0.2650 0.5119 0.7809; 0.2401 0.7289 0.0566; 0.2309 0.7457 0.5225; 0.4799 0.9921 0.0165; 0.4863 0.0029 0.5267; 0.5207 0.2383 0.2781; 0.5146 0.2412 0.7805; 0.4848 0.5043 0.0302; 0.4782 0.4994 0.5209; 0.5159 0.7430 0.2799; 0.5130 0.7372 0.7774; 0.7771 0.0073 0.2722; 0.7685 0.0076 0.7807; 0.7349 0.2495 0.0159; 0.7338 0.2417 0.5230; 0.7620 0.5064 0.2765; 0.7611 0.5064 0.7711; 0.7358 0.7465 0.0247; 0.7341 0.7479 0.5226", "O": "0.1771 0.1434 0.1715; 0.1092 0.1212 0.4084; 0.1486 0.1269 0.6556; 0.1079 0.0825 0.9102; 0.0677 0.3460 0.0968; 0.1701 0.3812 0.3634; 0.0639 0.3480 0.6105; 0.1695 0.3488 0.8560; 0.1578 0.6101 0.1895; 0.0818 0.6458 0.4320; 0.1472 0.6213 0.6675; 0.1085 0.6314 0.9169; 0.0776 0.8473 0.0972; 0.1700 0.8627 0.3660; 0.0795 0.8635 0.6391; 0.4185 0.1223 0.1549; 0.3619 0.1441 0.4057; 0.3980 0.1329 0.6585; 0.3603 0.1409 0.9037; 0.3180 0.4090 0.1159; 0.4213 0.3992 0.3531; 0.3175 0.4034 0.6135; 0.4199 0.3984 0.8650; 0.3969 0.6369 0.1605; 0.3421 0.6248 0.4056; 0.3955 0.6340 0.6573; 0.3562 0.6384 0.9114; 0.3215 0.8972 0.1154; 0.4251 0.8979 0.3638; 0.3186 0.9043 0.6087; 0.4011 0.8921 0.8578; 0.6699 0.1257 0.1586; 0.6120 0.1069 0.4037; 0.6470 0.1095 0.6555; 0.6085 0.1074 0.9056; 0.5696 0.3469 0.1056; 0.6718 0.3490 0.3607; 0.5644 0.3434 0.6066; 0.6707 0.3468 0.8515; 0.6450 0.6119 0.1526; 0.6017 0.6119 0.4046; 0.6438 0.6149 0.6537; 0.6061 0.6075 0.9021; 0.5722 0.8471 0.1075; 0.6775 0.8475 0.3537; 0.5691 0.8464 0.6082; 0.6675 0.8497 0.8593; 0.9318 0.1026 0.1504; 0.8620 0.1427 0.3970; 0.8980 0.1320 0.6523; 0.8597 0.1399 0.9012; 0.8202 0.3975 0.1072; 0.9226 0.3995 0.3474; 0.8146 0.4007 0.6020; 0.9211 0.3990 0.8548; 0.8981 0.6320 0.1510; 0.8482 0.6350 0.3991; 0.8926 0.6307 0.6488; 0.8533 0.6335 0.9000; 0.8279 0.8924 0.1087; 0.9243 0.8979 0.3689; 0.8252 0.8951 0.6156; 0.9273 0.8937 0.8680"}}, "notes_on_the_results": {"doubts": ["In r²SCAN, the polar phase distorted past our own limits for counting it as that phase, or changed its variant. It ended 0.35 Å rms from the pure polar phase, with 8 atoms over 0.7 Å from its sites, and 42% of the way to the monoclinic phase.", "In r²SCAN+rVV10 the band by the tetragonal structure passes through a structure 45 meV per formula unit below both polar states. The barrier that is given counts from the start, and the climb out of that structure is larger.", "The structure found as the top of the route by the tetragonal structure lies no higher than an end of its path in HSE06 (28.8 meV per formula unit), so it's no top there, and isn't given as a barrier.", "In PET-MAD the free path passes through a structure 76 meV per formula unit below both polar states. The barrier that is given counts from the start, and the climb out of that structure is larger.", "The structure found as the free path's top lies no higher than an end of its path in HSE06 (28.7 meV per formula unit), so it's no top there, and isn't given as a barrier."]}, "run_times": ["tighter r²SCAN+rVV10 relaxations of the phases in our DFT code, 6 runs (95 atoms): 70 to 312 s each on 8 vCPUs (AMD EPYC, Intel Xeon).", "one route's r²SCAN+rVV10 relaxations and elastic bands in our DFT code, with starts and steps from PET-MAD, 3 runs (95 atoms): 578 to 1,737 s each on 8 vCPUs (AMD EPYC, Intel Xeon).", "a search for paths with PET-MAD, and its r²SCAN+rVV10 saddles in our DFT code, 2 runs (95 atoms): 872 to 1,968 s each on 16 vCPUs (AMD EPYC, Intel Xeon).", "r²SCAN+rVV10 single points in our DFT code, with a search for lower electronic states and Bader charges (95 atoms): 1,690 s on 8 vCPUs (AMD EPYC).", "the phases, bands and saddle relaxed again in r²SCAN, in our DFT code, with steps from PET-MAD (95 atoms): 719 s on 8 vCPUs (Intel Xeon).", "tighter r²SCAN relaxations of the phases in our DFT code (95 atoms): 446 s on 8 vCPUs (Intel Xeon).", "r²SCAN single points in our DFT code, with a search for lower electronic states (95 atoms): 493 s on 8 vCPUs (Intel Xeon).", "the phases, bands and saddle relaxed again in PBEsol, in our DFT code, with steps from PET-MAD (95 atoms): 2,710 s on 8 vCPUs (Intel Xeon).", "tighter PBEsol relaxations of the phases in our DFT code (95 atoms): 220 s on 8 vCPUs (AMD EPYC).", "PBEsol single points in our DFT code, with a search for lower electronic states (95 atoms): 236 s on 8 vCPUs (AMD EPYC).", "the phases, bands and saddle relaxed again in LDA, in our DFT code, with steps from PET-MAD (95 atoms): 1,411 s on 8 vCPUs (AMD EPYC).", "tighter LDA relaxations of the phases in our DFT code (95 atoms): 182 s on 8 vCPUs (AMD EPYC).", "LDA single points in our DFT code, with a search for lower electronic states (95 atoms): 233 s on 8 vCPUs (Intel Xeon).", "HSE06 single points in our DFT code, with a search for lower electronic states (95 atoms): 3,352 s on 16 vCPUs (Intel Xeon).", "r²SCAN+rVV10 single points in our DFT code, with a search for lower electronic states and Berry phases (95 atoms): 2,336 s on 8 vCPUs (AMD EPYC).", "PBEsol single points in our DFT code, with a search for lower electronic states and Berry phases (95 atoms): 499 s on 8 vCPUs (AMD EPYC).", "LDA single points in our DFT code, with a search for lower electronic states and Berry phases (95 atoms): 433 s on 8 vCPUs (AMD EPYC).", "HSE06 single points in our DFT code, with a search for lower electronic states (95 atoms): 14 s on one H100."]}